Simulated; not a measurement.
{"formula": "Cs4Ni3F10", "space_group": "Cmce", "property": "band gap", "method": {"name": "HSE06, without phonons or spin–orbit coupling", "program": "dft", "known_error": "In our tests on 44 magnetic insulators of 3d metals, HSE06 missed the measured gap, mostly an edge of absorption, by 0.7 eV on average, and was usually too wide."}, "notes": ["Excitations within a partly filled d shell can absorb light far below this gap.", "Coordinates of k are in the reciprocal axes of the conventional cell.", "The remaining notes are on the crystal's structure and ground state.", "r²SCAN+U can choose the wrong magnetic order, or give one to a crystal that really has none."], "structure": {"cell": {"a": 6.146, "b": 14.472, "c": 13.717}, "sites": [["Cs", "8f", 0, 0.0467, 0.3609], ["Cs", "8f", 0, 0.2457, 0.1123], ["Ni", "4a", 0, 0, 0], ["Ni", "8f", 0, 0.1172, 0.8461], ["F", "8e", 0.25, 0.3883, 0.25], ["F", "8f", 0, 0.0264, 0.1437], ["F", "8f", 0, 0.2489, 0.3507], ["F", "16g", 0.2135, 0.0987, 0.9612]], "relaxed_in": "r²SCAN+U (U = 2.4 eV on Ni)", "starting_structure": "a measured one from the Crystallography Open Database"}, "values": {"band_gap_eV": 6.22, "gap_type": "indirect", "valence_top_at": "Γ", "conduction_bottom_at": "zone-boundary point k = (0.5, 0.5, 0.5)", "least_direct_gap_eV": 6.25, "least_direct_gap_at": "zone-boundary point k = (0.5, 0.5, 0.5)", "sizes_of_the_largest_moments_within_atomic_spheres_μB": {"Ni": 1.75}}, "ground_state": {"method": "r²SCAN+U", "program": "dft", "energy_above_hull_meV_per_atom": 0, "band_gap_eV": 5.06, "magnetic_order": "antiferromagnetic"}, "run_times": {"this_property": ["HSE06 single point with band energies (34 atoms, 12 k-points, bands at 4 k-points, spin-polarised): 56 s on 32 vCPUs (AMD EPYC)."]}}